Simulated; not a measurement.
{"step": "CHNH* → HCN* + H*", "face": "IrSi(011)", "about": "Part of a network of reactions for the thermal atomic layer deposition of IrSi on itself. The slab was cut from the crystal at rev-vdW-DF2's lattice (a = 5.556, b = 3.295, c = 6.265 Å), and is 7.4 Å thick, with its lowest 50% of atoms held and Si outermost. In rev-vdW-DF2 it had the lowest surface energy, by only 1 to 3%, of 38 endings of 9 low-index faces that aren't polar, each in its smallest cell, at chemical potentials midway between those of the film's equilibria with its two neighbouring solids. In rev-vdW-DF2's tests of this slab with Cl, CO and an adatom, a finer k-mesh than the energies' moved an energy of adsorption by up to 0.03 eV (1.6%), and more held layers by 0.07 eV (4.1%), where the percentages are of those energies' mean size.", "method": "Plane-wave PAW DFT in our DFT code. rev-vdW-DF2 made the structures and vibrations, from starts that learned potentials proposed, and r²SCAN+rVV10, optB88-vdW and RPBE are single points on those structures. optB88-vdW is close kin to rev-vdW-DF2, so their agreement shows little, and RPBE has no dispersion, so it binds large fragments too weakly. A star marks what is adsorbed. Each fragment is alone in its cell on a clean face, where a film that grows is crowded and rough. Energies are electronic, with no zero-point energy unless they say so. The slab is Ir48Si48, with its lowest 48 atoms held, in a cell of 1.57 nm² by 22.5 Å, with a dipole correction. Its k-mesh is 2×2 shifted for structures and 2×2 shifted for energies, which are extrapolated from a Gaussian smearing of 0.2 eV. Each energy had a search for lower electronic states. rev-vdW-DF2's also tested for a magnet, and the other methods have spin only where it found one. Wavenumbers are with the slab held still, so by the reduced mass the stretch of a bond to one of its atoms is too low, by up to about half where that atom is much the lighter. Reactants and products are each at their lowest found, and apart, from runs that aren't among those timed here. Atoms count as bonded within 1.22 times the sum of their covalent radii plus 0.1 Å, and hollows of different stacking aren't told apart.", "search": "The learned potential PET-MAD began 18 scans and 40 guesses with the bonds half made, and refined the lowest, which it also tried at 24 other places. Another learned potential climbed from 32 copies of the lowest tops. DFT tried 4 of the lowest paths, and a lower one may exist. Moves between sites and conformers are taken to be faster than the step. One calculator jumped between all these structures, which is the likely cause of any warning on its trajectory's energy.", "known_errors": ["Against 15 barriers of small molecules on Ru, Rh, Ir and NiAl, derived from measurements (three are those of functionals that match molecular beams, one of them RPBE), the mean absolute error was 0.41 eV (46% of the mean size) in rev-vdW-DF2, 0.50 (55%) in r²SCAN+rVV10, 0.35 (39%) in optB88-vdW and 0.16 (18%) in RPBE. On average rev-vdW-DF2 put the 7 from the gas 0.56 eV (77%) too low, the 5 splittings on the surface 0.29 eV (31%) too low and the 3 recombinations 0.28 eV (22%) too high. In rev-vdW-DF2, 29 differences between them of over 0.2 eV (0.87 on average) were 58% off, and 86% had the right sign. So rev-vdW-DF2 missed our pass mark (0.2 eV and 25%, with differences under 50% off and 85% right in sign). RPBE met it. Trends between faces are barely tested. No measured case had a halogen, a precursor or a large ligand, or was on Mo or a silicide.", "A random 162 steps were searched again on PET-MAD alone, about three times as hard and from another seed. In rev-vdW-DF2 its top was over 0.1 eV lower (about 14% of a typical barrier) in 24, and that much higher in 11. Only 10 of the lower ones were converged saddles that lead to the products, and those were at most 0.5 eV lower.", "As a test of the program alone, VASP made r²SCAN+rVV10 single points on the same structures for 1099 steps of smaller fragments without spin. Its barriers differed from our DFT code's by a mean 0.004 eV (0.6% of their mean size), and by at most 0.03."], "outcome": "The top is a saddle that was converged on DFT's forces, with a negative curvature along its mode. DFT relaxations from its two sides gave the structures before and after it. Those could stop at 0.05 eV/Å, so either may be a shelf and no true minimum.", "top_above_the_reactants_eV": {"rev-vdW-DF2": 1.65, "r²SCAN+rVV10": 1.74, "optB88-vdW": 1.72, "RPBE": 1.73, "range": "0.09 eV, 5% of their mean size (0.09 eV without RPBE)"}, "reaction_energy_eV": {"rev-vdW-DF2": 0.7, "r²SCAN+rVV10": 0.6, "optB88-vdW": 0.78, "RPBE": 0.74, "range": "0.18 eV, 26% of their mean size (0.18 eV without RPBE)", "signs": "agree"}, "rates": {"about": "By transition-state theory, at kT/h over the highest in free energy of the top and the two sides, with no tunnelling, diffusion or count of equivalent paths. Where two fragments meet, a constant is per site, and is to be multiplied by both coverages. The adsorbate's atoms vibrate harmonically on a rigid slab, with imaginary modes and those under 50 cm⁻¹ raised to that, which understates the entropy of what is loosely bound.", "°C": [200, 300, 400], "forward": {"rev-vdW-DF2_zero_point_change_to_the_top_eV": -0.21, "rev-vdW-DF2_prefactor_over_the_top_at_300_°C_per_s": "8.2e+12", "log10_rate_constant_per_s": {"rev-vdW-DF2": [-2.5, 0.3, 2.2], "r²SCAN+rVV10": [-3.4, -0.5, 1.6], "optB88-vdW": [-3.2, -0.4, 1.7], "RPBE": [-3.3, -0.4, 1.6], "range": [0.9, 0.8, 0.6], "range_without_RPBE": [0.9, 0.8, 0.6]}}, "backward": {"rev-vdW-DF2_zero_point_change_to_the_top_eV": -0.06, "rev-vdW-DF2_prefactor_over_the_top_at_300_°C_per_s": "4.6e+12", "log10_rate_constant_per_s": {"rev-vdW-DF2": [3.2, 4.9, 6.0], "r²SCAN+rVV10": [1.1, 3.2, 4.6], "optB88-vdW": [3.3, 4.9, 6.1], "RPBE": [2.8, 4.5, 5.8], "range": [2.2, 1.7, 1.5], "range_without_RPBE": [2.2, 1.7, 1.5]}}}, "in_rev-vdW-DF2": {"apart": {"CHNH*": "C to 1 Ir; N to 1 Si", "HCN*": "C to 1 Ir and 1 Si; N to 1 Si", "H*": "H to 1 Ir"}, "along_the_path": {"before": {"eV_against_the_top_on_the_structures_mesh": -1.66, "parting_N3–H4_Å": 1.02, "bonded": "C to 1 Ir; N to 1 Si"}, "top": {"eV_against_the_top_on_the_structures_mesh": 0.0, "parting_N3–H4_Å": 1.37, "bonded": "C to 1 Ir and 1 Si; N to 1 Si; H to 1 Ir"}, "after": {"eV_against_the_top_on_the_structures_mesh": -0.74, "parting_N3–H4_Å": 2.51, "bonded": "C to 1 Ir and 1 Si; N to 1 Si; H to 1 Ir"}}, "at_the_top": {"bonds_to_the_slab_Å": {"C1–Ir(s)": [2.03], "C1–Si(s)": [2.34], "N3–Si(s)": [1.79], "H4–Ir(s)": [1.93]}, "own_bonds_Å": {"C1–H2": 1.1, "C1–N3": 1.33}, "bader_charge_e": -0.77, "bader_charges_e": {"C1": 0.37, "H2": 0.06, "N3": -1.42, "H4": 0.22}, "work_function_eV": {"clean": 4.95, "with_it": 5.03}, "d_band_centre_of_the_bonded_atoms_when_clean_eV": -2.11, "largest_move_of_a_slab_atom_Å": 0.25, "wavenumbers_cm-1": "1364i 196 287 399 527 621 705 883 1114 1176 1299 2924", "structure_Å": "C1 0.00 0.00 1.21; H2 0.91 -0.12 1.83; N3 -1.12 -0.62 1.56; H4 -1.31 -1.84 0.98; Ir(s) 0.05 0.95 -0.59; Si(s) -2.05 -0.17 0.10; Ir(s) -2.09 -2.55 -0.64"}}, "run_times": ["a search for a fragment's poses with the learned potential PET-MAD (100 atoms): 169 s on 16 vCPUs (AMD EPYC).", "a search for a step's saddles with the learned potential PET-MAD (100 atoms): 1,841 s on 16 vCPUs (Intel Xeon).", "rev-vdW-DF2 search for a saddle and its ends in our DFT code, with the learned potential PET-MAD choosing the steps, 2 runs (100 atoms): 474 to 866 s each on 16 vCPUs (AMD EPYC).", "rev-vdW-DF2 relaxation of a slab in our DFT code (96 atoms): 55 s on 16 vCPUs (AMD EPYC).", "rev-vdW-DF2 single point on a slab in our DFT code, with a search for lower electronic states, 3 runs (96 to 100 atoms): 24 to 804 s each on 16 vCPUs (AMD EPYC, Intel Xeon).", "r²SCAN+rVV10 single point on a slab in our DFT code, with a search for lower electronic states, 2 runs (96 to 100 atoms): 125 to 126 s each on 16 vCPUs (AMD EPYC).", "optB88-vdW single point on a slab in our DFT code, with a search for lower electronic states, 2 runs (96 to 100 atoms): 24 to 86 s each on 16 vCPUs (AMD EPYC, Intel Xeon).", "RPBE single point on a slab in our DFT code, with a search for lower electronic states, 2 runs (96 to 100 atoms): 22 to 81 s each on 16 vCPUs (AMD EPYC, Intel Xeon).", "searches for saddles and their ends with a learned potential, and not DFT (100 atoms): 20 s on one shared H100.", "rev-vdW-DF2 force constants of an adsorbate by finite differences in our DFT code (100 atoms): 434 s on 16 vCPUs (AMD EPYC)."]}